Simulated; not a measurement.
{"film": "amorphous In–Zn oxide (In:Zn = 2:1)", "defect": "an oxygen vacancy", "method": "Plane-wave PAW DFT in VASP 6.6.1, with the potentials In_d, Ga_d_GW, Zn, O and H, at 450 eV, in a periodic amorphous cell of about 72 metal atoms, made self-consistent at the one k-point (¼, ¼, ¼). Each run begins with a rough one in PBEsol, which in a charged cell gives a BRMIX warning, as it starts from neutral atoms. Every run is a single point at a structure that r²SCAN relaxed in our DFT code, in a cell that a learned potential had quenched. A defect's structure is a minimum from a search about one site. It needn't be the lowest there, nor its charge the stable one. The cell has one defect for about 100 O, and a uniform background cancels any charge. Its O are matched to the perfect film's by the least movement, which also names any vacant site, and a distance from the defect is from the nearest of that site and its H. r²SCAN and LAK are meta-GGAs, and HSE06 is a screened hybrid. A shift is a core electron's binding energy, as XPS sees it, less its element's mean in the perfect cell. An initial-state shift has no hole, and is that of the depth of r²SCAN's 1s level, for the metals too. A shift with the hole comes from the cost in total energy of taking an electron from one atom's O 1s, In 3d, Ga 2p or Zn 2p shell and out of the cell, while the valence electrons relax, without spin, and the atoms and the other core electrons are held. That cost less the 1s level's depth is set against its mean over eight O, or two atoms of that metal, drawn at random from the perfect cell, and the difference is added to the initial-state shift. A defect's cell is aligned with the perfect one on the levels of the half of the atoms that lie furthest from the defect. The atoms described are any hydroxyl's O, the nearest metal to any H on metal and, where electrons are trapped, the nearby metal or pair of metals whose spheres gain most s electrons in r²SCAN. Beside an H, those must also match the metals that hold the electrons in our DFT code. If that leaves no O or no metal, the most changed one is added, which is that within 4 Å whose 1s level the defect moves most, up or down. In, Ga and Zn count as bonded to O within 2.65, 2.35 and 2.5 Å, and to H within 2.45, 2.2 and 2.25, and H to O within 1.3.", "film's_making": "The film is modelled by 8 cubic, periodic and stoichiometric cells of 168 atoms, with no surface and no hydrogen of their own. A learned potential cooled each from a melt, at 30 K/ps from 1,900 to 700 K, at no pressure. Most compositions were cooled more slowly, but those like this one then tend to crystallise. r²SCAN relaxed the cells to zero pressure, though a cube keeps a shear stress of about 1 GPa, and aged them: it put a vacancy (neutral, and +2) or a proton at each O, or a hydride beside each metal atom, relaxed, undid that and relaxed again, and kept any form that was over 0.04 eV lower with no O–O or metal–metal bond. A wider search can still find lower ones. A sputtered or ALD film isn't made so, and its structure may differ.", "known_errors": "An initial-state shift can have the wrong sign beside a defect: in our first 450 or so defects, r²SCAN's hole added 0.4 to 1.0 eV at a hydroxyl, and took 0.3 to 1.0 eV from a metal with trapped electrons, 0.2 ± 0.1 from a hydride's metal and 0.1 ± 0.2 from an O beside a vacancy. Beside a charged defect that was alone, with no free carriers, the shifts would be roughly 0.2 eV higher for each positive charge and lower for each negative one, which can be 100% of them, and that isn't added. The few drawn atoms leave the zero of the shifts with a hole unsure by about 0.04 eV, or 8% of a shift of 0.5 eV. In five defects' cells, a cutoff of 600 eV or four k-points moved r²SCAN's shifts by at most 0.01 eV, or 2% of their mean size. Between gases, such shifts were within about 5% of those of PySCF with all electrons, though each metal had only two or three gases. No larger cell was tried, and no second code has repeated a film.", "lab_check": "Against hydroxyls' measured O 1s shifts in eight crystalline hydroxides and oxyhydroxides, r²SCAN's were 14% (0.16 eV) off on average, mostly too small, which passes our bar of 25%. LAK's and HSE06's were 12% off. In amorphous InGaZnO₄, ZnGa₂O₄ and ZnAl₂O₄, seven separations of O 1s from a metal's line, less the same in that metal's own oxide, were 92% (0.23 eV) off in r²SCAN, which misses that bar, though the sources themselves scatter by 0.1 to 0.3 eV. The shifts of metal–metal bonds in GaSe and InSe had the right sign and were 33% too small, but are too few for a test. No shift at a vacancy or a hydride was checked.", "series": "XPS shifts: oxygen vacancies in amorphous In–Zn oxide (In:Zn = 2:1)", "cell": {"name": "cell 5, site 156", "atoms_with_no_defect": "In48 Zn24 O96", "side_Å": 12.98, "film's_density_g/cm³": 6.48}, "charge": "+2", "metals_about_the_vacant_site_in_the_perfect_film": "In4", "atoms_within_4_Å_of_the_defect_or_described_below,_by_their_numbers_in_this_cell,_xyz_in_Å": "the vacant site: 0.00 0.00 0.00; O 98: -0.69 -2.01 0.31; In 16: 1.80 0.47 1.46; In 41: 0.76 -1.92 -1.18; O 147: 2.28 -0.87 -0.11; O 148: 0.01 0.59 2.55; In 2: -0.71 -1.35 2.23; O 161: 1.20 2.52 0.85; In 31: -1.97 1.98 -0.90; O 117: -1.51 0.80 -2.50; O 133: -3.47 0.78 -0.05; O 110: -0.29 3.14 -1.69; O 157: -1.97 2.85 0.94; Zn 71: -0.31 3.00 2.02; O 162: -2.77 -0.65 2.26; O 103: -0.50 -2.35 -2.84; Zn 49: -3.54 -1.11 0.44; O 149: 1.18 -2.38 2.65; O 165: -3.02 -2.18 -1.13; Zn 50: 0.41 2.08 -3.27; In 4: -2.30 -1.02 -3.02; Zn 70: -1.88 -3.45 -0.21", "about_this_form": ["A wider search in r²SCAN has since found a lower form at this site and charge."], "atoms": [{"line": "O 1s of atom 147", "is": "the most changed O within 4 Å", "neighbours_(and_how_many_O_each_metal_has)": "In at 2.12 Å (5 O), In at 2.13 Å (5 O), In at 2.42 Å (5 O), In at 2.49 Å (6 O)", "from_the_defect_Å": 2.44, "in_the_perfect_film": "In at 2.16 Å (6 O), In at 2.19 Å (6 O), In at 2.20 Å (6 O), In at 2.39 Å (5 O)", "moved_from_there_Å": 0.33, "initial-state_shift_in_r²SCAN_eV": 0.19, "of_which_the_change_from_the_perfect_film_eV": 0.67, "shift_with_the_hole_eV": {"r²SCAN": 0.05, "LAK": 0.09, "HSE06": 0.06}}, {"line": "Zn 2p of atom 70", "is": "the most changed metal within 4 Å", "neighbours": "O at 1.94, 1.94, 1.97 and 1.99 Å; nearest metal Zn at 2.94 Å", "from_the_defect_Å": 3.94, "in_the_perfect_film": "O at 1.89, 1.92, 1.97 and 2.01 Å; nearest metal Zn at 3.00 Å", "moved_from_there_Å": 0.09, "initial-state_shift_in_r²SCAN_eV": 0.15, "of_which_the_change_from_the_perfect_film_eV": 0.37, "shift_with_the_hole_eV": {"r²SCAN": 0.09, "LAK": 0.06, "HSE06": 0.11}}], "other_atoms_within_4_Å": {"columns": "the atom (and its neighbours), its distance from the defect in Å, its initial-state shift in r²SCAN, and the change in that from the perfect film, in eV", "rows": ["O 98 (In2Zn, was In2Zn2) 2.15 0.24 0.51", "In 16 (5 O, was 6 O) 2.37 0.33 0.30", "In 41 (5 O, was 6 O) 2.38 0.48 0.36", "O 148 (In3Zn) 2.61 0.43 0.43", "In 2 (5 O, was 6 O) 2.70 0.06 0.04", "O 161 (In2Zn2) 2.92 -0.05 0.16", "In 31 (5 O) 2.94 0.17 0.17", "O 117 (In3Zn, was In4) 3.03 0.28 -0.14", "O 133 (In3Zn) 3.56 -0.05 0.33", "O 110 (In2Zn2) 3.58 0.34 -0.30", "O 157 (In3Zn) 3.59 0.15 0.32", "Zn 71 (5 O) 3.63 0.10 0.10", "O 162 (In3Zn) 3.63 0.43 0.22", "O 103 (In4, was In3) 3.72 0.52 0.34", "Zn 49 (4 O) 3.74 -0.09 0.11", "O 149 (In3Zn) 3.75 -0.11 0.39", "O 165 (In2Zn2) 3.89 0.28 0.04", "Zn 50 (5 O, was 4 O) 3.90 0.18 0.01", "In 4 (6 O) 3.93 0.35 0.00"]}, "initial-state_shifts_in_r²SCAN_of_the_cell's_95_O": {"mean_change_from_the_perfect_film_of_the_12_within_4_Å_eV": 0.25, "greatest_eV": {"here": 0.64, "at_the_same_sites_in_the_perfect_film": 0.73}, "number_over_+0.8_eV": {"here": 0, "at_the_same_sites_in_the_perfect_film": 0}}, "rough_addition_to_the_shifts_beside_the_defect_if_it_were_alone,_with_no_background_or_free_carriers,_as_a_point_charge_in_the_film's_calculated_static_permittivity_eV": 0.36, "mean_seconds_for_one_hole_on_16_vCPUs,_with_the_last_two_starting_from_r²SCAN's_orbitals": {"the start in PBEsol": 204, "r²SCAN": 382, "LAK": 365, "HSE06": 1733}, "run_times": ["r²SCAN ground state, with core levels and field gradients, in VASP, 2 runs (167 to 168 atoms): 734 to 785 s each on 16 vCPUs (AMD EPYC).", "single points with a core hole in r²SCAN, then LAK, then HSE06, in VASP, 2 runs (167 atoms): 2,609 to 2,764 s each on 16 vCPUs (Intel Xeon).", "LAK ground state, with core levels and field gradients, in VASP (167 atoms): 834 s on 16 vCPUs (Intel Xeon).", "HSE06 ground state, with core levels and field gradients, in VASP (167 atoms): 2,575 s on 16 vCPUs (AMD EPYC)."]}